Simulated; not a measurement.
{"formula": "Mg3Cd", "space_group": "P6_3/mmc", "property": "relaxed structure and ground state", "method": {"name": "vdW-DF-cx", "program": "VASP 6.6.1", "in_general": "The crystal is relaxed with density functional theory in VASP, a plane-wave PAW code, using vdW-DF-cx, a nonlocal van der Waals functional, with spin. DFT starts from a learned potential's guess (PET-MAD or PET-OMat) where that lies near the starting structure, and from the starting structure too where the guess goes far. A few collinear magnetic orders are tried wherever a moment survives, and the relaxation keeps the starting symmetry unless such an order lowers it. All this is at 0 K, for perfectly ordered crystals, without zero-point energy, spin–orbit coupling or a Hubbard U. VASP gives the energies, forces and stresses, and our own optimiser moves the atoms and the cell, with the stress corrected for the finite cutoff."}, "values": {"volume_Å3_per_atom": 21.51, "density_g_per_cm3": 3.58, "formation_energy_eV_per_atom": -0.075, "band_gap_eV": 0.0, "magnetic_order": "none"}, "structure": {"cell": {"a": 6.264, "c": 5.063}, "sites": [["Mg", "6h", 0.8318, 0.6636, 0.25], ["Cd", "2c", "1/3", "2/3", 0.25]], "relaxed_in": "vdW-DF-cx", "starting_structure": "a calculated one from the Materials Project", "before_relaxation": {"space_group": "P6_3/mmc", "cell": {"a": 6.3, "c": 4.947}, "sites": [["Mg", "6h", 0.8325, 0.665, 0.25], ["Cd", "2c", "1/3", "2/3", 0.25]]}}, "notes_on_the_results": {"notes": ["Relaxed Mg₃Cd: space group P6_3/mmc, 8 atoms in the primitive cell, 21.51 Å³ per atom, 3.58 g/cm³", "Neighbours: Mg has 4 Cd (2 at 3.10 and 2 at 3.13 Å) and 8 Mg (2 at 3.10, 4 at 3.12 and 2 at 3.16 Å) [anticuboctahedron]. Cd has 12 Mg (6 at 3.10 and 6 at 3.13 Å) [anticuboctahedron].", "Formation energy: −0.075 eV per atom, from hcp Mg (space group P6_3/mmc) and hcp Cd (space group P6_3/mmc).", "Magnetism: no moments survive from a start with parallel spins.", "Band gap (vdW-DF-cx): none, so it is a metal. The density of states at the Fermi level, averaged over about 0.1 eV, is 0.33 per eV per atom."]}, "run_times": {"this_calculation": ["VASP, vdW-DF-cx single point, 2 runs (8 atoms): 38 s (36 k-points, spin-polarised, light settings) and 59 s (392 k-points) on 16 vCPUs.", "The learned potential PET-OMat, finite-difference Hessian to precondition DFT's relaxation, 2 runs (8 atoms): 9 s each on 4 vCPUs (AMD EPYC).", "VASP, vdW-DF-cx relaxation, 2 runs (8 atoms, 4 steps): 2.5 min (150 k-points) and 7.1 min (392 k-points) on 16 vCPUs (AMD EPYC).", "VASP, vdW-DF-cx single point with band energies (8 atoms, 392 k-points, bands at 92 k-points): 85 s on 16 vCPUs (AMD EPYC).", "Together these used 3.4 vCPU-hours."]}}